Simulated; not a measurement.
{"defect": "a vacancy of Al", "place": "1.6 Å into the Al₀.₂₅Ga₀.₇₅N from interface 1, the Ga face, (0001), of GaN under Al₀.₂₅Ga₀.₇₅N", "stack": "Al₀.₂₅Ga₀.₇₅N on GaN(0001)", "series": ["the Al vacancy in a stack of Al₀.₂₅Ga₀.₇₅N on GaN(0001), by its depth at interface 1, the Ga face, (0001), of GaN under Al₀.₂₅Ga₀.₇₅N", "the vacancy at site 177 in a stack of Al₀.₂₅Ga₀.₇₅N on GaN(0001), and in stacks of the same bonding, by the barrier's share of Al"], "model": "The clean cell has 320 atoms and is 12.7 × 11.0 Å in the plane. It repeats 13 Å of GaN and 13 Å of Al₀.₂₅Ga₀.₇₅N, with no vacuum. The cell is a coherent (0001) superlattice of 13 Å of GaN and 13 Å of Al₀.₂₅Ga₀.₇₅N, with GaN's r²SCAN lattice constant in the plane (a = 3.184 Å). The Al₀.₂₅Ga₀.₇₅N is stretched by 0.7%. An alloy is ordered, so that each site's four neighbours have their sublattice's mean composition, and its band edges differ somewhat from a random one's. The stack has no carriers to screen its interfaces' polarisation charges, so each layer has a field, and there is no electron gas. It was built from the ideal lattices, and r²SCAN relaxed its atoms and its period.", "method": "Plane-wave PAW DFT in our DFT code, with waves that fade out about a cutoff of 510 eV and end at 561, the one k-point (¼, ¼, ¼) and 0.01 eV of Gaussian smearing. The meta-GGA r²SCAN and the screened hybrid HSE06 each relaxed all the atoms, at a fixed lattice. The learned potential PET-MAD, which knows no charge, relaxed 78 starts near this site and proposed 32 forms. Rough neutral single points, and then the relaxed states' orbitals, suggested which charges could be stable with the Fermi level between about -0.2 and 3.5 eV on HSE06's scale below. No charge past ±4 was tried, nor past ±2 in a cell that differs from the clean one only by an O atom or an added H. r²SCAN relaxed the likeliest forms, and some that were built by rule, with the charge +4, +3, +2, +1, 0, −1, −2 or −3. In each charge that it held, it also relaxed any new form among the lowest two that another learned potential found from those forms and 32 or more distortions. That search had two rounds, whose starts and forms are counted together, repeats included. The second had more and other distortions, and handed up to twice as many forms to r²SCAN. HSE06 relaxed the lowest of them and further starts, with the charge +4, +3, +2, +1, 0, −1, −2 or −3. Each charge's lowest state was then solved again, in every functional, with a free spin and a search for lower electronic states. A charge counts only if it stays at the defect. Its periodic images are removed by this study's own solution of Komsa and Pasquarello's model, with a Gaussian charge and a fitted dipole between layers of calculated permittivity, lined up at the far atoms. As a check, HSE06 relaxed each state again in a cell of twice the area, without that search. A layer's band edges are calculated apart, in the same functional on a k-mesh, and lined up by the potential at its inner atoms. They are the bulk material's, and lack a thin layer's confinement, though a monolayer's are those of the lone sheet. A crystal's have r²SCAN's shift from spin–orbit coupling, which nothing else has, and a glass's lie in the tails of its bands. No energy has vibrations or temperature.", "known_errors": "Against 10 measured levels of dangling bonds at Si and SiC under SiO₂, HSE06 was 0.58 eV off on average (28% of the gap). That failed our check, as it did no better between like cases than predicting no change. On Si its +1/0 levels were on average 0.31 eV too low (28%), and its 0/−1 levels 0.13 eV too high (12%). On SiC those of a C adatom over a second-layer C, which may not be the measured centre, were 2.01 eV too high (62%). Against 46 measured levels of main-group defects in bulk crystals, placed in the middle of such stacks' channels, HSE06 gave a value for 43, and was 0.13 eV off on average (7% of the gap). That missed our marks, but beat predicting no change between like cases. Against 24 measured levels of transition metals placed likewise, HSE06 was 0.18 eV off on average (13% of the gap). That passed our check. Against 7 measured valence offsets of heterojunctions, HSE06 was 0.12 eV off on average (23% of their size). That missed our marks, but beat predicting no change between like cases. HSE06's isotropic hyperfine couplings were a median of 22% from 9 measured ones. That missed our marks, but beat predicting no change between like cases. A 4×4 k-mesh moved r²SCAN's formation energies of seven defects by up to 0.03 eV (about 1%) in a stack on Si that is 12 Å wide, and a Si vacancy's by 0.18 eV (about 5%) in one of 11 Å. The search for forms had one round unless the method says two, and it can miss a lower one, above all in a glass. After one round, a harder search put some charge over 0.1 eV lower in r²SCAN in 18 of 70 random defects, by 0.55 eV on average (19% of those formation energies) and up to 1.3. After two, a third round did so in 8 of 50 others, by 0.47 eV on average (23% of those formation energies) and up to 1.0. A state with fewer than two unpaired electrons had our DFT code's light search for lower electronic states, and its standard one lowered none of 180 such states. In 139 defects, VASP's r²SCAN levels on the same structures differed by 0.02 eV on average (0.8% of the first layer's HSE06 gap).", "notes": ["In HSE06's charge +4, +3 and +2 a neighbouring N has moved into the vacant site and left its own, which makes another defect. So a level between such a charge and another joins two different defects.", "HSE06's charge +1 has opposed spins, and is a broken-symmetry state."], "conventions": "Edges, levels and orbitals count from each functional's own valence edge of GaN, where that layer comes nearest to the defect. A formation energy has the Fermi level there, and exchanges atoms with fcc Al. A solid element has its r²SCAN structure, a dense k-mesh, and no spin unless it's Cr, Mn, Fe, Co or Ni. A hybrid's energy for a metal is a doubtful zero, as the program often warned there of an unstable state, and its search lowered Co and Ni by 0.1 to 0.3 eV an atom. Atoms keep their numbers in the clean stack. The near atoms' places count from the defect's centre, with z across the layers. Each is at its periodic image nearest that, so a bond may cross the cell's edge. An IAO charge is an atom's charge in our DFT code's intrinsic atomic orbitals. A distortion includes any shift of whole layers against each other, which so small a cell can exaggerate.", "the_site_in_the_clean_stack_in_HSE06": {"atoms": [{"atom": "Al177", "bonds_angstrom": ["N 1.895", "N 1.901", "N 1.901", "N 1.901"], "bond_angles_degrees": [108.5, 108.5, 108.5, 110.4, 110.4, 110.5], "iao_charge": 1.08}], "distances_between_its_neighbours_angstrom": [3.08, 3.08, 3.08, 3.12, 3.12, 3.12]}, "band_edges_eV": {"HSE06": {"GaN": {"valence": 0.0, "conduction": 3.21}, "Al₀.₂₅Ga₀.₇₅N": {"valence": -0.2, "conduction": 3.51}}, "HISS": {"GaN": {"valence": 0.0, "conduction": 4.06}, "Al₀.₂₅Ga₀.₇₅N": {"valence": -0.22, "conduction": 4.37}}, "TASK": {"GaN": {"valence": 0.0, "conduction": 3.11}, "Al₀.₂₅Ga₀.₇₅N": {"valence": -0.21, "conduction": 3.47}}, "r²SCAN": {"GaN": {"valence": 0.0, "conduction": 2.36}, "Al₀.₂₅Ga₀.₇₅N": {"valence": -0.2, "conduction": 2.7}}, "G₀W₀ from HSE06, in the bulk crystal, on HSE06's scale, with no like correction to the defect's levels": {"known_error": "G₀W₀'s edges aren't shown to be better than the hybrids'. It has no vertex terms or vibrations, its gap of Si is 1.41 eV, or 26% over the 1.12 measured at room temperature, and a start from r²SCAN made seven crystals' gaps 6 to 15% narrower.", "GaN": {"valence": -0.8, "conduction": 3.11}, "Al₀.₂₅Ga₀.₇₅N": {"valence": -1.03, "conduction": 3.45}}}, "lowest held charges as the Fermi level rises through the gap of GaN": {"HSE06": ["+4", "+3", "0", "−1", "−2", "−3"], "HISS": ["+4", "+3", "+1", "0", "−1", "−2", "−3"], "TASK": ["+3", "0", "−1", "−2", "−3"], "r²SCAN": ["+3", "0", "−1", "−2", "−3"]}, "charge_transition_levels": [{"charges": "+4/+3", "eV": {"HSE06": 0.03, "HISS": 0.47, "TASK": -0.5, "r²SCAN": -0.3}, "against GaN": {"in the gap": ["HSE06", "HISS"], "under the valence edge": ["TASK", "r²SCAN"]}, "in_HSE06": {"both_charges_can_be_the_lowest": true, "mass_weighted_distortion_angstrom_root_u": 15.3, "note": "The two charges differ in their bonds, so the distortion and any relaxation energy include that rebonding, which may have a barrier.", "from the edges of GaN, eV": {"over_valence": 0.03, "under_conduction": 3.18}, "from the edges of Al₀.₂₅Ga₀.₇₅N, eV": {"over_valence": 0.23, "under_conduction": 3.48}, "at the fixed atoms of charge +4": {"vertical_level_eV": 0.78, "relaxation_energy_eV": 0.75}, "eV in a cell of twice the area": 0.08}}, {"charges": "+3/+2", "eV": {"HSE06": 0.96, "HISS": 1.61, "TASK": 0.67, "r²SCAN": 0.39}, "against GaN": {"in the gap": ["HSE06", "HISS", "TASK", "r²SCAN"]}, "in_HSE06": {"both_charges_can_be_the_lowest": false, "mass_weighted_distortion_angstrom_root_u": 10.2, "note": "The two charges differ in their bonds, so the distortion and any relaxation energy include that rebonding, which may have a barrier.", "from the edges of GaN, eV": {"over_valence": 0.96, "under_conduction": 2.25}, "from the edges of Al₀.₂₅Ga₀.₇₅N, eV": {"over_valence": 1.16, "under_conduction": 2.56}, "at the fixed atoms of charge +3": {"vertical_level_eV": 2.1, "relaxation_energy_eV": 1.14}, "at the fixed atoms of charge +2": {"vertical_level_eV": -0.24, "relaxation_energy_eV": 1.2}, "eV in a cell of twice the area": 0.85}}, {"charges": "+3/0", "eV": {"HSE06": 0.89, "HISS": 1.15, "TASK": 0.15, "r²SCAN": 0.14}, "against GaN": {"in the gap": ["HSE06", "HISS", "TASK", "r²SCAN"]}, "in_HSE06": {"both_charges_can_be_the_lowest": true, "mass_weighted_distortion_angstrom_root_u": 11.6, "note": "The two charges differ in their bonds, so the distortion and any relaxation energy include that rebonding, which may have a barrier.", "from the edges of GaN, eV": {"over_valence": 0.89, "under_conduction": 2.32}, "from the edges of Al₀.₂₅Ga₀.₇₅N, eV": {"over_valence": 1.09, "under_conduction": 2.63}, "eV in a cell of twice the area": 0.84}}, {"charges": "+2/+1", "eV": {"HSE06": 0.98, "HISS": 0.36, "TASK": -0.29, "r²SCAN": -0.01}, "against GaN": {"in the gap": ["HSE06", "HISS"], "under the valence edge": ["TASK", "r²SCAN"]}, "in_HSE06": {"both_charges_can_be_the_lowest": false, "mass_weighted_distortion_angstrom_root_u": 12.1, "note": "The two charges differ in their bonds, so the distortion and any relaxation energy include that rebonding, which may have a barrier.", "from the edges of GaN, eV": {"over_valence": 0.98, "under_conduction": 2.23}, "from the edges of Al₀.₂₅Ga₀.₇₅N, eV": {"over_valence": 1.18, "under_conduction": 2.53}, "at the fixed atoms of charge +2": {"vertical_level_eV": 2.02, "relaxation_energy_eV": 1.04}, "eV in a cell of twice the area": 0.93}}, {"charges": "+1/0", "eV": {"HSE06": 0.73, "HISS": 1.47, "TASK": 0.06, "r²SCAN": 0.05}, "against GaN": {"in the gap": ["HSE06", "HISS", "TASK", "r²SCAN"]}, "in_HSE06": {"both_charges_can_be_the_lowest": false, "mass_weighted_distortion_angstrom_root_u": 1.6, "from the edges of GaN, eV": {"over_valence": 0.73, "under_conduction": 2.48}, "from the edges of Al₀.₂₅Ga₀.₇₅N, eV": {"over_valence": 0.93, "under_conduction": 2.79}, "at the fixed atoms of charge +1": {"vertical_level_eV": 1.08, "relaxation_energy_eV": 0.35}, "at the fixed atoms of charge 0": {"vertical_level_eV": 0.38, "relaxation_energy_eV": 0.34}, "eV in a cell of twice the area": 0.73}}, {"charges": "0/−1", "eV": {"HSE06": 1.43, "HISS": 1.71, "TASK": 0.94, "r²SCAN": 0.97}, "against GaN": {"in the gap": ["HSE06", "HISS", "TASK", "r²SCAN"]}, "in_HSE06": {"both_charges_can_be_the_lowest": true, "mass_weighted_distortion_angstrom_root_u": 2.1, "from the edges of GaN, eV": {"over_valence": 1.43, "under_conduction": 1.78}, "from the edges of Al₀.₂₅Ga₀.₇₅N, eV": {"over_valence": 1.63, "under_conduction": 2.08}, "at the fixed atoms of charge 0": {"vertical_level_eV": 1.99, "relaxation_energy_eV": 0.55}, "at the fixed atoms of charge −1": {"vertical_level_eV": 0.92, "relaxation_energy_eV": 0.51}, "eV in a cell of twice the area": 1.42}}, {"charges": "−1/−2", "eV": {"HSE06": 1.79, "HISS": 2.22, "TASK": 1.31, "r²SCAN": 1.34}, "against GaN": {"in the gap": ["HSE06", "HISS", "TASK", "r²SCAN"]}, "in_HSE06": {"both_charges_can_be_the_lowest": true, "mass_weighted_distortion_angstrom_root_u": 1.5, "from the edges of GaN, eV": {"over_valence": 1.79, "under_conduction": 1.42}, "from the edges of Al₀.₂₅Ga₀.₇₅N, eV": {"over_valence": 1.99, "under_conduction": 1.73}, "at the fixed atoms of charge −1": {"vertical_level_eV": 2.38, "relaxation_energy_eV": 0.6}, "at the fixed atoms of charge −2": {"vertical_level_eV": 1.28, "relaxation_energy_eV": 0.51}, "eV in a cell of twice the area": 1.83}}, {"charges": "−2/−3", "eV": {"HSE06": 2.12, "HISS": 2.6, "TASK": 1.67, "r²SCAN": 1.66}, "against GaN": {"in the gap": ["HSE06", "HISS", "TASK", "r²SCAN"]}, "in_HSE06": {"both_charges_can_be_the_lowest": true, "note": "The two charges differ in their bonds, so the distortion and any relaxation energy include that rebonding, which may have a barrier.", "from the edges of GaN, eV": {"over_valence": 2.12, "under_conduction": 1.09}, "from the edges of Al₀.₂₅Ga₀.₇₅N, eV": {"over_valence": 2.32, "under_conduction": 1.39}, "at the fixed atoms of charge −2": {"vertical_level_eV": 2.9, "relaxation_energy_eV": 0.78}, "at the fixed atoms of charge −3": {"vertical_level_eV": 1.53, "relaxation_energy_eV": 0.59}, "eV in a cell of twice the area": 2.18}}], "U = E(q+1) + E(q−1) − 2E(q), in eV, by q": {"+3": {"HSE06": 0.93, "HISS": 1.13, "TASK": 1.17, "r²SCAN": 0.69}, "+2": {"HSE06": 0.02, "HISS": -1.24, "TASK": -0.96, "r²SCAN": -0.4}, "+1": {"HSE06": -0.25, "HISS": 1.11, "TASK": 0.35, "r²SCAN": 0.06}, "0": {"HSE06": 0.71, "HISS": 0.24, "TASK": 0.87, "r²SCAN": 0.93}, "−1": {"HSE06": 0.36, "HISS": 0.51, "TASK": 0.38, "r²SCAN": 0.37}, "−2": {"HSE06": 0.33, "HISS": 0.38, "TASK": 0.36, "r²SCAN": 0.32}}, "charge_states": [{"charge": "+4", "formation_energy_eV": {"HSE06": 7.0, "HISS": 6.16, "r²SCAN": 9.22}, "in_HSE06": {"net_spin_moment_mu_B": 1, "atoms": [{"atom": "N193", "bonds_angstrom": {"N169": 1.26, "Ga213": 2.031, "Ga217": 2.144}, "bond_angles_degrees": [107.2, 118.7, 119.4], "iao_charge": -0.36, "iao_charge_in_the_clean_stack": -0.91}, {"atom": "N165", "bonds_angstrom": {"N169": 1.388, "Ga191": 2.062, "Ga185": 2.071, "Ga149": 2.129}, "bond_angles_degrees": [99.0, 102.3, 102.7, 107.3, 119.5, 123.6], "iao_charge": -0.52, "iao_charge_in_the_clean_stack": -0.91}, {"atom": "N169", "bonds_angstrom": {"N193": 1.26, "N165": 1.388}, "bond_angles_degrees": [120.3], "iao_charge": 0.07, "iao_charge_in_the_clean_stack": -0.91}, {"atom": "N173", "bonds_angstrom": {"Ga186": 1.919, "Ga183": 1.926, "Ga157": 1.951}, "bond_angles_degrees": [114.4, 115.5, 117.1], "iao_charge": -0.58, "iao_charge_in_the_clean_stack": -0.91}, {"atom": "Ga153", "bonds_angstrom": {"N142": 1.864, "N129": 1.865, "N133": 1.867}, "bond_angles_degrees": [119.0, 119.7, 119.8], "iao_charge": 0.9, "iao_charge_in_the_clean_stack": 0.85}, {"atom": "Ga181", "bonds_angstrom": {"N161": 1.858, "N176": 1.87, "N197": 1.874}, "bond_angles_degrees": [116.1, 117.2, 119.6], "iao_charge": 0.9, "iao_charge_in_the_clean_stack": 0.85}, {"atom": "Ga190", "bonds_angstrom": {"N162": 1.856, "N167": 1.868, "N206": 1.876}, "bond_angles_degrees": [116.3, 117.6, 119.9], "iao_charge": 0.91, "iao_charge_in_the_clean_stack": 0.85}, {"atom": "Ga221", "bonds_angstrom": {"N237": 1.869, "N199": 1.878, "N202": 1.881}, "bond_angles_degrees": [115.8, 115.9, 120.7], "iao_charge": 0.9, "iao_charge_in_the_clean_stack": 0.85}], "distances_across_the_defect_angstrom": {"N193–N169": 1.26, "N165–N169": 1.39, "N193–N165": 2.3, "N169–N173": 2.89, "N165–N173": 3.34, "N193–N173": 3.35}, "new_bonds_angstrom": {"N165–N169": 1.39, "N169–N193": 1.26}, "broken_bonds_angstrom": {"Ga153–N169": 3.76, "N169–Ga181": 3.12, "N169–Ga190": 3.82, "N193–Ga221": 2.87}, "largest_move_of_a_host_atom_angstrom": {"within 5 Å": 1.97, "beyond": 0.12}, "hirshfeld_spins": {"N173": 0.76}, "hyperfine_couplings_MHz": [{"atom": "Ga186", "isotope": "Ga-69", "isotropic": -115.1, "principal_values": [-117.2, -115.3, -112.9]}, {"atom": "Ga183", "isotope": "Ga-69", "isotropic": -110.6, "principal_values": [-112.8, -110.8, -108.3]}, {"atom": "N173", "isotope": "N-14", "isotropic": 33.8, "principal_values": [-5.7, -5.6, 112.5]}, {"atom": "Ga157", "isotope": "Ga-69", "isotropic": -96.9, "principal_values": [-102.6, -98.5, -89.5]}], "localised_orbitals": [{"eV": 0.69, "spin": "down", "filling": 0.0, "share_on_the_near_atoms": 0.83, "largest_shares": {"N173": 0.66}}, {"eV": 1.51, "spin": "up", "filling": 0.0, "share_on_the_near_atoms": 0.78, "largest_shares": {"N169": 0.27, "N193": 0.18, "Ga181": 0.08, "N165": 0.06}}, {"eV": 1.54, "spin": "down", "filling": 0.0, "share_on_the_near_atoms": 0.76, "largest_shares": {"N169": 0.25, "N193": 0.16, "Ga181": 0.09, "N165": 0.05}}], "included_correction_for_periodic_images_eV": 1.39, "near_atoms_angstrom": {"N169": [-0.64, 0.12, 0.2], "N193": [-0.46, 0.06, 1.45], "N165": [-1.48, -0.8, -0.43], "N173": [1.84, -1.06, -0.72], "Ga149": [-1.55, -0.86, -2.55], "Ga217": [-0.04, 1.88, 2.51], "N129": [0.04, 0.0, -3.2], "Ga191": [-1.57, -2.79, 0.08], "Ga157": [1.64, -0.92, -2.65], "Ga183": [1.61, -2.83, 0.01], "Ga186": [3.26, 0.01, 0.01], "Ga213": [-1.74, -1.02, 2.59], "Ga185": [-3.3, 0.05, 0.07], "Ga221": [1.86, -1.1, 2.68], "Ga190": [1.93, 2.94, 0.1], "Ga181": [-1.94, 2.95, 0.12], "Ga153": [0.02, 1.86, -3.07], "N206": [1.61, 2.71, 1.94], "N202": [3.18, 0.03, 1.95], "N162": [3.2, 1.83, -0.66], "N199": [1.55, -2.81, 1.96], "N161": [-3.22, 1.84, -0.64], "N197": [-1.67, 2.75, 1.96], "N133": [-1.6, 2.78, -3.2], "N142": [1.63, 2.79, -3.21], "N237": [1.55, -0.92, 4.52], "N167": [1.62, 4.64, -0.62], "N176": [-1.62, 4.64, -0.62]}}, "change of HSE06's formation energy in a cell of twice the area, eV": 0.1, "higher_forms_without_the_electronic_search": {"r²SCAN": [{"eV_higher": 0.15, "net_spin_moment_mu_B": 1, "new_bonds_angstrom": {"N165–N173": 1.4, "N173–N193": 1.27}, "broken_bonds_angstrom": {"Ga157–N173": 3.73, "N173–Ga183": 3.09, "N173–Ga186": 3.81, "N193–Ga217": 2.82}}]}}, {"charge": "+3", "formation_energy_eV": {"HSE06": 7.03, "HISS": 6.63, "r²SCAN": 8.92}, "in_HSE06": {"net_spin_moment_mu_B": 0, "atoms": [{"atom": "N193", "bonds_angstrom": {"N165": 1.26, "Ga221": 2.017, "Ga213": 2.106}, "bond_angles_degrees": [108.9, 117.9, 119.1], "iao_charge": -0.36, "iao_charge_in_the_clean_stack": -0.91}, {"atom": "N165", "bonds_angstrom": {"N193": 1.26, "N173": 1.393}, "bond_angles_degrees": [120.0], "iao_charge": 0.1, "iao_charge_in_the_clean_stack": -0.91}, {"atom": "N169", "bonds_angstrom": {"Ga181": 1.849, "Ga190": 1.861, "Ga153": 1.874}, "bond_angles_degrees": [110.8, 111.2, 114.7], "iao_charge": -0.93, "iao_charge_in_the_clean_stack": -0.91}, {"atom": "N173", "bonds_angstrom": {"N165": 1.393, "Ga183": 2.053, "Ga186": 2.057, "Ga157": 2.125}, "bond_angles_degrees": [98.2, 101.6, 103.5, 108.2, 119.2, 124.0], "iao_charge": -0.51, "iao_charge_in_the_clean_stack": -0.91}, {"atom": "Ga149", "bonds_angstrom": {"N129": 1.859, "N137": 1.869, "N143": 1.874}, "bond_angles_degrees": [119.0, 119.3, 119.5], "iao_charge": 0.9, "iao_charge_in_the_clean_stack": 0.85}, {"atom": "Ga185", "bonds_angstrom": {"N161": 1.853, "N174": 1.873, "N201": 1.881}, "bond_angles_degrees": [116.4, 117.2, 120.3], "iao_charge": 0.91, "iao_charge_in_the_clean_stack": 0.85}, {"atom": "Ga191", "bonds_angstrom": {"N163": 1.857, "N172": 1.872, "N207": 1.878}, "bond_angles_degrees": [116.1, 116.4, 120.0], "iao_charge": 0.89, "iao_charge_in_the_clean_stack": 0.85}, {"atom": "Ga217", "bonds_angstrom": {"N206": 1.872, "N197": 1.881, "N233": 1.885}, "bond_angles_degrees": [114.9, 115.1, 121.6], "iao_charge": 0.91, "iao_charge_in_the_clean_stack": 0.85}], "distances_across_the_defect_angstrom": {"N193–N165": 1.26, "N165–N173": 1.39, "N193–N173": 2.3, "N165–N169": 2.8, "N169–N173": 3.23, "N193–N169": 3.24}, "new_bonds_angstrom": {"N165–N173": 1.39, "N165–N193": 1.26}, "broken_bonds_angstrom": {"Ga149–N165": 3.74, "N165–Ga185": 3.83, "N165–Ga191": 3.05, "N193–Ga217": 2.88}, "largest_move_of_a_host_atom_angstrom": {"within 5 Å": 1.96, "beyond": 0.11}, "localised_orbitals": [{"eV": -0.44, "spin": "both", "filling": 1.0, "share_on_the_near_atoms": 0.69, "largest_shares": {"N169": 0.54}}, {"eV": 1.93, "spin": "both", "filling": 0.0, "share_on_the_near_atoms": 0.75, "largest_shares": {"N165": 0.25, "N193": 0.16, "Ga191": 0.09, "N173": 0.05}}, {"eV": 2.23, "spin": "both", "filling": 0.0, "share_on_the_near_atoms": 0.65, "largest_shares": {"Ga185": 0.16, "N165": 0.14, "Ga191": 0.09, "Ga149": 0.08}}], "included_correction_for_periodic_images_eV": 0.74, "near_atoms_angstrom": {"N165": [0.21, -0.67, 0.22], "N193": [0.17, -0.47, 1.46], "N173": [1.42, -0.91, -0.41], "N169": [-0.01, 1.98, -0.65], "Ga157": [1.51, -0.9, -2.54], "Ga213": [-1.6, -0.97, 2.49], "Ga153": [-0.02, 1.89, -2.52], "Ga190": [1.56, 2.75, -0.03], "Ga181": [-1.56, 2.76, -0.02], "Ga186": [3.18, 0.05, 0.07], "N129": [-0.02, 0.04, -3.21], "Ga221": [1.76, -1.01, 2.59], "Ga183": [1.62, -2.89, 0.07], "Ga217": [0.02, 2.15, 2.65], "Ga191": [-1.58, -3.14, 0.11], "Ga185": [-3.52, 0.21, 0.1], "Ga149": [-1.61, -0.9, -3.04], "N201": [-3.15, 0.03, 1.93], "N197": [-1.62, 2.75, 1.96], "N206": [1.66, 2.74, 1.96], "N161": [-3.2, 1.88, -0.65], "N163": [0.02, -3.71, -0.64], "N207": [-1.55, -2.83, 1.96], "N143": [-1.61, -2.77, -3.2], "N137": [-3.23, 0.02, -3.21], "N233": [0.02, 1.8, 4.5], "N172": [-3.21, -3.7, -0.62], "N174": [-4.84, -0.9, -0.62]}}, "change of HSE06's formation energy in a cell of twice the area, eV": 0.14, "higher_forms_without_the_electronic_search": {"HSE06": [{"eV_higher": 0.05, "net_spin_moment_mu_B": 0, "new_bonds_angstrom": {"N165–N193": 1.26, "N165–Ga213": 2.11, "N165–Ga217": 2.02, "N169–N193": 1.4}, "broken_bonds_angstrom": {"Ga149–N165": 4.86, "N165–Ga185": 3.45, "N165–Ga191": 3.97, "N193–Ga213": 2.92, "N193–Ga217": 2.85, "N193–Ga221": 3.74}}], "r²SCAN": [{"eV_higher": 0.04, "net_spin_moment_mu_B": 0, "new_bonds_angstrom": {"N165–N169": 1.42, "N169–N193": 1.28}, "broken_bonds_angstrom": {"Ga153–N169": 3.71, "N169–Ga181": 3.08, "N169–Ga190": 3.75, "N193–Ga221": 2.79}}, {"eV_higher": 0.2, "net_spin_moment_mu_B": 0, "new_bonds_angstrom": {"N165–N169": 1.57, "N165–N173": 1.56, "N165–N193": 1.56}, "broken_bonds_angstrom": {"Ga149–N165": 3.68, "N165–Ga185": 3.64, "N165–Ga191": 3.64}}, {"eV_higher": 0.28, "net_spin_moment_mu_B": 0, "new_bonds_angstrom": {"N165–N173": 1.4, "N169–N173": 1.4, "N173–N193": 1.31}, "broken_bonds_angstrom": {"Ga157–N173": 3.76, "N173–Ga183": 3.75, "N173–Ga186": 3.73, "N193–Ga221": 2.75}}]}}, {"charge": "+2", "formation_energy_eV": {"HSE06": 7.99, "HISS": 8.23, "r²SCAN": 9.31}, "in_HSE06": {"net_spin_moment_mu_B": 1, "atoms": [{"atom": "N193", "bonds_angstrom": {"N165": 1.412, "Ga217": 2.057, "Ga221": 2.059, "Ga213": 2.28}, "bond_angles_degrees": [98.3, 98.6, 104.0, 113.4, 113.5, 126.0], "iao_charge": -0.53, "iao_charge_in_the_clean_stack": -0.91}, {"atom": "N165", "bonds_angstrom": {"N193": 1.412, "N173": 1.436, "N169": 1.436}, "bond_angles_degrees": [117.9, 118.1, 118.8], "iao_charge": 0.27, "iao_charge_in_the_clean_stack": -0.91}, {"atom": "N169", "bonds_angstrom": {"N165": 1.436, "Ga190": 2.061, "Ga153": 2.134, "Ga181": 2.158}, "bond_angles_degrees": [96.2, 103.0, 103.2, 108.2, 121.7, 121.8], "iao_charge": -0.54, "iao_charge_in_the_clean_stack": -0.91}, {"atom": "N173", "bonds_angstrom": {"N165": 1.436, "Ga186": 2.057, "Ga157": 2.135, "Ga183": 2.168}, "bond_angles_degrees": [96.2, 103.1, 103.4, 107.4, 122.0, 122.0], "iao_charge": -0.54, "iao_charge_in_the_clean_stack": -0.91}, {"atom": "Ga149", "bonds_angstrom": {"N137": 1.928, "N143": 1.928, "N129": 1.948}, "bond_angles_degrees": [107.8, 108.0, 111.3], "iao_charge": 0.69, "iao_charge_in_the_clean_stack": 0.85}, {"atom": "Ga185", "bonds_angstrom": {"N174": 1.948, "N161": 1.954, "N201": 1.97}, "bond_angles_degrees": [102.6, 109.0, 109.4], "iao_charge": 0.65, "iao_charge_in_the_clean_stack": 0.85}, {"atom": "Ga191", "bonds_angstrom": {"N172": 1.946, "N163": 1.955, "N207": 1.969}, "bond_angles_degrees": [102.6, 108.5, 109.1], "iao_charge": 0.64, "iao_charge_in_the_clean_stack": 0.85}], "distances_across_the_defect_angstrom": {"N193–N165": 1.41, "N165–N173": 1.44, "N165–N169": 1.44, "N193–N173": 2.44, "N193–N169": 2.44, "N169–N173": 2.47}, "new_bonds_angstrom": {"N165–N169": 1.44, "N165–N173": 1.44, "N165–N193": 1.41}, "broken_bonds_angstrom": {"Ga149–N165": 3.64, "N165–Ga185": 3.61, "N165–Ga191": 3.63}, "largest_move_of_a_host_atom_angstrom": {"within 5 Å": 2.42, "beyond": 0.06}, "hirshfeld_spins": {"N165": 0.42, "N193": 0.12, "N169": 0.09, "N173": 0.09}, "hyperfine_couplings_MHz": [{"atom": "N165", "isotope": "N-14", "isotropic": 66.1, "principal_values": [35.1, 35.1, 128.1]}, {"atom": "Ga190", "isotope": "Ga-69", "isotropic": 91.2, "principal_values": [78.9, 79.9, 114.8]}, {"atom": "Ga186", "isotope": "Ga-69", "isotropic": 85.1, "principal_values": [72.9, 74.0, 108.4]}, {"atom": "N193", "isotope": "N-14", "isotropic": 6.2, "principal_values": [-0.7, -0.2, 19.6]}], "localised_orbitals": [{"eV": -0.11, "spin": "up", "filling": 1.0, "share_on_the_near_atoms": 0.62, "largest_shares": {"N165": 0.18, "N193": 0.09, "N169": 0.07, "N173": 0.07}}, {"eV": 1.86, "spin": "down", "filling": 0.0, "share_on_the_near_atoms": 0.81, "largest_shares": {"N165": 0.36, "N193": 0.1, "N169": 0.08, "N173": 0.08}}], "included_correction_for_periodic_images_eV": 0.37, "near_atoms_angstrom": {"N165": [0.42, 0.25, 0.17], "N193": [0.18, 0.11, 1.55], "N173": [1.39, -0.62, -0.44], "N169": [0.16, 1.52, -0.44], "Ga157": [1.51, -0.87, -2.56], "Ga153": [0.0, 1.75, -2.56], "Ga181": [-1.6, 2.67, 0.05], "Ga183": [1.5, -2.73, 0.06], "Ga213": [-1.61, -0.93, 2.5], "N129": [-0.1, -0.05, -3.16], "Ga185": [-3.17, -0.12, -0.07], "Ga221": [1.67, -0.9, 2.54], "Ga217": [0.05, 1.91, 2.54], "Ga191": [-1.69, -2.7, -0.07], "Ga149": [-1.69, -0.98, -2.53], "Ga186": [3.25, 0.09, 0.05], "Ga190": [1.7, 2.8, 0.05], "N161": [-3.14, 1.75, -0.64], "N201": [-3.15, 0.03, 1.89], "N163": [-0.06, -3.62, -0.63], "N207": [-1.55, -2.75, 1.9], "N143": [-1.64, -2.78, -3.2], "N137": [-3.23, -0.03, -3.2], "N174": [-4.85, -0.94, -0.63], "N172": [-3.22, -3.76, -0.62]}}, "change of HSE06's formation energy in a cell of twice the area, eV": 0.04, "higher_forms_without_the_electronic_search": {"HSE06": [{"eV_higher": 0.28, "net_spin_moment_mu_B": 1, "new_bonds_angstrom": {"N165–N169": 1.38, "N169–N193": 1.27}, "broken_bonds_angstrom": {"Ga153–N169": 3.61, "N169–Ga181": 3.39, "N169–Ga190": 3.64, "N193–Ga217": 2.66}}], "r²SCAN": [{"eV_higher": 0.1, "net_spin_moment_mu_B": 1, "new_bonds_angstrom": {"N165–N169": 1.38, "N169–N193": 1.29}, "broken_bonds_angstrom": {"Ga153–N169": 3.57, "N169–Ga181": 3.32, "N169–Ga190": 3.58, "N193–Ga217": 2.5}}, {"eV_higher": 0.13, "net_spin_moment_mu_B": 1, "new_bonds_angstrom": {"N165–N169": 1.46, "N169–N193": 1.44}, "broken_bonds_angstrom": {"Ga153–N169": 3.7, "N169–Ga181": 3.0, "N169–Ga190": 3.66}}, {"eV_higher": 0.23, "net_spin_moment_mu_B": 1, "new_bonds_angstrom": {"N165–N193": 1.2}, "broken_bonds_angstrom": {"Ga149–N165": 3.7, "N165–Ga185": 3.22, "N165–Ga191": 3.23}}]}}, {"charge": "+1", "formation_energy_eV": {"HSE06": 8.97, "HISS": 8.59, "r²SCAN": 9.3}, "in_HSE06": {"net_spin_moment_mu_B": 0, "atoms": [{"atom": "N193", "bonds_angstrom": {"Ga221": 1.94, "Ga217": 1.94, "Ga213": 1.942}, "bond_angles_degrees": [115.4, 115.4, 115.6], "iao_charge": -0.59, "iao_charge_in_the_clean_stack": -0.91}, {"atom": "N165", "bonds_angstrom": {"Ga185": 1.936, "Ga191": 1.936, "Ga149": 1.949}, "bond_angles_degrees": [115.1, 115.1, 117.2], "iao_charge": -0.57, "iao_charge_in_the_clean_stack": -0.91}, {"atom": "N169", "bonds_angstrom": {"Ga181": 1.936, "Ga190": 1.937, "Ga153": 1.952}, "bond_angles_degrees": [115.1, 115.1, 117.5], "iao_charge": -0.57, "iao_charge_in_the_clean_stack": -0.91}, {"atom": "N173", "bonds_angstrom": {"Ga183": 1.935, "Ga186": 1.936, "Ga157": 1.951}, "bond_angles_degrees": [115.1, 115.1, 117.3], "iao_charge": -0.57, "iao_charge_in_the_clean_stack": -0.91}], "distances_across_the_defect_angstrom": {"N193–N173": 3.56, "N193–N169": 3.57, "N193–N165": 3.57, "N165–N173": 3.65, "N165–N169": 3.65, "N169–N173": 3.65}, "largest_move_of_a_host_atom_angstrom": {"within 5 Å": 0.32, "beyond": 0.03}, "hirshfeld_spins": {"N165": -0.76, "N169": 0.76, "N173": 0.76, "N193": -0.74}, "localised_orbitals": [{"eV": 1.29, "spin": "up", "filling": 0.0, "share_on_the_near_atoms": 0.8, "largest_shares": {"N193": 0.35, "N165": 0.33}}, {"eV": 1.31, "spin": "down", "filling": 0.0, "share_on_the_near_atoms": 0.83, "largest_shares": {"N169": 0.36, "N173": 0.34}}, {"eV": 1.76, "spin": "down", "filling": 0.0, "share_on_the_near_atoms": 0.83, "largest_shares": {"N173": 0.38, "N169": 0.36}}], "included_correction_for_periodic_images_eV": 0.09, "near_atoms_angstrom": {"N193": [0.0, 0.0, 2.18], "N173": [1.82, -1.06, -0.7], "N169": [0.0, 2.11, -0.7], "N165": [-1.82, -1.06, -0.7], "N129": [0.0, 0.0, -3.19], "Ga153": [0.0, 1.84, -2.63], "Ga213": [-1.64, -0.95, 2.6], "Ga157": [1.6, -0.93, -2.63], "Ga217": [0.0, 1.9, 2.6], "Ga221": [1.64, -0.95, 2.6], "Ga149": [-1.6, -0.93, -2.63], "Ga186": [3.24, 0.03, 0.04], "Ga185": [-3.24, 0.03, 0.04], "Ga190": [1.65, 2.79, 0.04], "Ga181": [-1.66, 2.79, 0.04], "Ga191": [-1.6, -2.83, 0.04], "Ga183": [1.6, -2.83, 0.04]}}, "change of HSE06's formation energy in a cell of twice the area, eV": -0.01, "higher_forms_without_the_electronic_search": {"HSE06": [{"eV_higher": 0.05, "net_spin_moment_mu_B": 4}], "r²SCAN": [{"eV_higher": 0.07, "net_spin_moment_mu_B": 4}, {"eV_higher": 0.45, "net_spin_moment_mu_B": 0, "new_bonds_angstrom": {"N165–N169": 1.41, "N169–N193": 1.36}, "broken_bonds_angstrom": {"Ga153–N169": 3.42, "N169–Ga181": 3.08, "N169–Ga190": 3.42}}, {"eV_higher": 0.48, "net_spin_moment_mu_B": 0, "new_bonds_angstrom": {"N165–N169": 1.57, "N165–N173": 1.56, "N165–N193": 1.56}, "broken_bonds_angstrom": {"Ga149–N165": 3.35, "N165–Ga185": 3.35, "N165–Ga191": 3.37}}, {"eV_higher": 0.8, "net_spin_moment_mu_B": 2, "new_bonds_angstrom": {"N169–N173": 1.43, "N173–N193": 1.42}, "broken_bonds_angstrom": {"Ga157–N173": 3.58, "N173–Ga183": 3.59, "N173–Ga186": 3.39}}, {"eV_higher": 1.32, "net_spin_moment_mu_B": 0}, {"eV_higher": 2.04, "net_spin_moment_mu_B": 0, "new_bonds_angstrom": {"N165–N193": 1.27}, "broken_bonds_angstrom": {"Ga149–N165": 3.74, "N165–Ga185": 2.5, "N165–Ga191": 2.57}}]}}, {"charge": "0", "formation_energy_eV": {"HSE06": 9.7, "HISS": 10.06, "r²SCAN": 9.35}, "in_HSE06": {"net_spin_moment_mu_B": 3, "atoms": [{"atom": "N193", "bonds_angstrom": {"Ga213": 1.914, "Ga221": 1.914, "Ga217": 1.914}, "bond_angles_degrees": [114.2, 114.2, 114.2], "iao_charge": -0.69, "iao_charge_in_the_clean_stack": -0.91}, {"atom": "N165", "bonds_angstrom": {"Ga185": 1.917, "Ga191": 1.918, "Ga149": 1.927}, "bond_angles_degrees": [114.3, 114.3, 116.5], "iao_charge": -0.65, "iao_charge_in_the_clean_stack": -0.91}, {"atom": "N169", "bonds_angstrom": {"Ga181": 1.917, "Ga190": 1.917, "Ga153": 1.927}, "bond_angles_degrees": [114.2, 114.3, 116.5], "iao_charge": -0.65, "iao_charge_in_the_clean_stack": -0.91}, {"atom": "N173", "bonds_angstrom": {"Ga186": 1.916, "Ga183": 1.917, "Ga157": 1.925}, "bond_angles_degrees": [114.2, 114.2, 116.4], "iao_charge": -0.65, "iao_charge_in_the_clean_stack": -0.91}], "distances_across_the_defect_angstrom": {"N193–N173": 3.45, "N193–N169": 3.45, "N193–N165": 3.45, "N165–N173": 3.55, "N169–N173": 3.55, "N165–N169": 3.56}, "largest_move_of_a_host_atom_angstrom": {"within 5 Å": 0.26, "beyond": 0.02}, "hirshfeld_spins": {"N165": 0.63, "N169": 0.62, "N173": 0.62, "N193": 0.55}, "hyperfine_couplings_MHz": [{"atom": "N165", "isotope": "N-14", "isotropic": 12.7, "principal_values": [1.7, 1.7, 34.7]}, {"atom": "N169", "isotope": "N-14", "isotropic": 12.7, "principal_values": [1.8, 1.8, 34.5]}, {"atom": "N173", "isotope": "N-14", "isotropic": 12.7, "principal_values": [1.9, 1.9, 34.4]}, {"atom": "N193", "isotope": "N-14", "isotropic": 13.2, "principal_values": [3.7, 3.7, 32.4]}], "localised_orbitals": [{"eV": 0.51, "spin": "down", "filling": 1.0, "share_on_the_near_atoms": 0.78, "largest_shares": {"N193": 0.21, "N173": 0.16, "N169": 0.16, "N165": 0.15}}, {"eV": 1.84, "spin": "down", "filling": 0.0, "share_on_the_near_atoms": 0.82, "largest_shares": {"N193": 0.35, "N173": 0.21, "N165": 0.14}}, {"eV": 1.87, "spin": "down", "filling": 0.0, "share_on_the_near_atoms": 0.83, "largest_shares": {"N169": 0.43, "N193": 0.11, "N165": 0.1, "N173": 0.1}}, {"eV": 1.93, "spin": "down", "filling": 0.0, "share_on_the_near_atoms": 0.83, "largest_shares": {"N165": 0.34, "N173": 0.26, "N169": 0.11}}], "included_correction_for_periodic_images_eV": 0.0, "near_atoms_angstrom": {"N193": [0.0, 0.0, 2.1], "N173": [1.77, -1.03, -0.67], "N169": [0.0, 2.05, -0.67], "N165": [-1.78, -1.03, -0.68], "Ga217": [0.0, 1.85, 2.57], "Ga221": [1.61, -0.93, 2.57], "Ga213": [-1.61, -0.93, 2.57], "Ga153": [0.0, 1.83, -2.59], "Ga157": [1.59, -0.92, -2.59], "Ga149": [-1.59, -0.92, -2.59], "N129": [0.0, 0.0, -3.21], "Ga186": [3.21, 0.02, 0.04], "Ga190": [1.63, 2.77, 0.04], "Ga181": [-1.63, 2.77, 0.04], "Ga185": [-3.21, 0.03, 0.04], "Ga183": [1.59, -2.8, 0.03], "Ga191": [-1.59, -2.8, 0.03]}}, "change of HSE06's formation energy in a cell of twice the area, eV": 0.0, "higher_forms_without_the_electronic_search": {"HSE06": [{"eV_higher": 0.14, "net_spin_moment_mu_B": 1}], "r²SCAN": [{"eV_higher": 0.13, "net_spin_moment_mu_B": 1}, {"eV_higher": 3.68, "net_spin_moment_mu_B": 3, "new_bonds_angstrom": {"N165–N173": 1.46, "N173–N193": 1.44}, "broken_bonds_angstrom": {"Ga157–N173": 3.39, "N173–Ga183": 2.74, "N173–Ga186": 3.43}}]}}, {"charge": "−1", "formation_energy_eV": {"HSE06": 11.13, "HISS": 11.77, "r²SCAN": 10.32}, "in_HSE06": {"net_spin_moment_mu_B": 2, "atoms": [{"atom": "N193", "bonds_angstrom": {"Ga221": 1.921, "Ga213": 1.924, "Ga217": 1.924}, "bond_angles_degrees": [116.3, 116.4, 116.5], "iao_charge": -0.59, "iao_charge_in_the_clean_stack": -0.91}, {"atom": "N165", "bonds_angstrom": {"Ga191": 1.855, "Ga185": 1.861, "Ga149": 1.872}, "bond_angles_degrees": [111.2, 112.3, 115.4], "iao_charge": -0.9, "iao_charge_in_the_clean_stack": -0.91}, {"atom": "N169", "bonds_angstrom": {"Ga190": 1.854, "Ga181": 1.863, "Ga153": 1.872}, "bond_angles_degrees": [111.1, 112.4, 115.3], "iao_charge": -0.9, "iao_charge_in_the_clean_stack": -0.91}, {"atom": "N173", "bonds_angstrom": {"Ga186": 1.921, "Ga183": 1.924, "Ga157": 1.935}, "bond_angles_degrees": [115.0, 115.1, 118.8], "iao_charge": -0.58, "iao_charge_in_the_clean_stack": -0.91}], "distances_across_the_defect_angstrom": {"N193–N169": 3.45, "N193–N165": 3.45, "N165–N169": 3.45, "N169–N173": 3.53, "N165–N173": 3.53, "N193–N173": 3.57}, "largest_move_of_a_host_atom_angstrom": {"within 5 Å": 0.32, "beyond": 0.02}, "hirshfeld_spins": {"N173": 0.74, "N193": 0.72}, "hyperfine_couplings_MHz": [{"atom": "N173", "isotope": "N-14", "isotropic": 18.6, "principal_values": [-0.8, -0.6, 57.1]}, {"atom": "N193", "isotope": "N-14", "isotropic": 18.8, "principal_values": [-0.2, 0.0, 56.6]}, {"atom": "N165", "isotope": "N-14", "isotropic": 4.0, "principal_values": [2.1, 2.3, 7.5]}, {"atom": "N169", "isotope": "N-14", "isotropic": 3.9, "principal_values": [2.1, 2.3, 7.4]}], "localised_orbitals": [{"eV": 0.51, "spin": "down", "filling": 1.0, "share_on_the_near_atoms": 0.73, "largest_shares": {"N169": 0.26, "N165": 0.26, "N193": 0.05, "N173": 0.05}}, {"eV": 0.52, "spin": "up", "filling": 1.0, "share_on_the_near_atoms": 0.69, "largest_shares": {"N165": 0.29, "N169": 0.27}}, {"eV": 0.88, "spin": "up", "filling": 1.0, "share_on_the_near_atoms": 0.77, "largest_shares": {"N165": 0.33, "N169": 0.33}}, {"eV": 1.14, "spin": "down", "filling": 1.0, "share_on_the_near_atoms": 0.79, "largest_shares": {"N165": 0.34, "N169": 0.33}}, {"eV": 2.24, "spin": "down", "filling": 0.0, "share_on_the_near_atoms": 0.81, "largest_shares": {"N193": 0.37, "N173": 0.24}}, {"eV": 2.53, "spin": "down", "filling": 0.0, "share_on_the_near_atoms": 0.82, "largest_shares": {"N173": 0.44, "N193": 0.28}}], "included_correction_for_periodic_images_eV": 0.1, "near_atoms_angstrom": {"N169": [0.02, 1.98, -0.63], "N165": [-1.71, -1.01, -0.63], "N193": [0.0, 0.0, 2.19], "N173": [1.83, -1.06, -0.69], "Ga153": [0.0, 1.83, -2.49], "Ga149": [-1.59, -0.92, -2.49], "Ga181": [-1.57, 2.73, 0.0], "Ga185": [-3.15, -0.02, 0.0], "Ga217": [0.0, 1.89, 2.55], "Ga213": [-1.64, -0.95, 2.55], "Ga157": [1.57, -0.91, -2.61], "Ga190": [1.57, 2.77, 0.0], "Ga191": [-1.61, -2.75, 0.0], "Ga221": [1.63, -0.94, 2.58], "N129": [-0.01, 0.0, -3.2], "Ga186": [3.22, 0.05, 0.03], "Ga183": [1.57, -2.82, 0.03]}}, "change of HSE06's formation energy in a cell of twice the area, eV": -0.01, "higher_forms_without_the_electronic_search": {"r²SCAN": [{"eV_higher": 0.63, "net_spin_moment_mu_B": 0}, {"eV_higher": 2.18, "net_spin_moment_mu_B": 0, "new_bonds_angstrom": {"N173–Ga221": 2.07, "N193–N237": 1.73}, "broken_bonds_angstrom": {"Ga221–N237": 2.72}}]}}, {"charge": "−2", "formation_energy_eV": {"HSE06": 12.92, "HISS": 14.0, "r²SCAN": 11.66}, "in_HSE06": {"net_spin_moment_mu_B": 1, "atoms": [{"atom": "N193", "bonds_angstrom": {"Ga221": 1.842, "Ga217": 1.852, "Ga213": 1.852}, "bond_angles_degrees": [115.2, 115.7, 115.8], "iao_charge": -0.92, "iao_charge_in_the_clean_stack": -0.91}, {"atom": "N165", "bonds_angstrom": {"Ga191": 1.848, "Ga149": 1.85, "Ga185": 1.852}, "bond_angles_degrees": [113.1, 114.3, 115.5], "iao_charge": -0.91, "iao_charge_in_the_clean_stack": -0.91}, {"atom": "N169", "bonds_angstrom": {"Ga190": 1.847, "Ga153": 1.851, "Ga181": 1.854}, "bond_angles_degrees": [113.0, 114.4, 115.3], "iao_charge": -0.91, "iao_charge_in_the_clean_stack": -0.91}, {"atom": "N173", "bonds_angstrom": {"Ga186": 1.921, "Ga183": 1.924, "Ga157": 1.929}, "bond_angles_degrees": [115.8, 116.0, 118.2], "iao_charge": -0.57, "iao_charge_in_the_clean_stack": -0.91}], "distances_across_the_defect_angstrom": {"N193–N169": 3.48, "N193–N165": 3.48, "N165–N169": 3.52, "N193–N173": 3.54, "N169–N173": 3.58, "N165–N173": 3.58}, "largest_move_of_a_host_atom_angstrom": {"within 5 Å": 0.33, "beyond": 0.09}, "hirshfeld_spins": {"N173": 0.75}, "hyperfine_couplings_MHz": [{"atom": "N173", "isotope": "N-14", "isotropic": 37.9, "principal_values": [-1.2, -1.1, 116.1]}, {"atom": "Ga186", "isotope": "Ga-69", "isotropic": -107.3, "principal_values": [-108.6, -108.4, -105.0]}, {"atom": "Ga157", "isotope": "Ga-69", "isotropic": -101.8, "principal_values": [-107.3, -103.5, -94.7]}, {"atom": "Ga183", "isotope": "Ga-69", "isotropic": -103.7, "principal_values": [-105.0, -104.7, -101.3]}], "localised_orbitals": [{"eV": 1.37, "spin": "up", "filling": 1.0, "share_on_the_near_atoms": 0.79, "largest_shares": {"N165": 0.34, "N169": 0.32}}, {"eV": 1.38, "spin": "up", "filling": 1.0, "share_on_the_near_atoms": 0.76, "largest_shares": {"N193": 0.41, "N169": 0.14, "N165": 0.12}}, {"eV": 1.44, "spin": "down", "filling": 1.0, "share_on_the_near_atoms": 0.79, "largest_shares": {"N169": 0.34, "N165": 0.31}}, {"eV": 1.45, "spin": "down", "filling": 1.0, "share_on_the_near_atoms": 0.76, "largest_shares": {"N193": 0.41, "N165": 0.15, "N169": 0.12}}, {"eV": 2.76, "spin": "down", "filling": 0.0, "share_on_the_near_atoms": 0.84, "largest_shares": {"N173": 0.69}}], "included_correction_for_periodic_images_eV": 0.38, "near_atoms_angstrom": {"N169": [0.01, 2.02, -0.66], "N165": [-1.75, -1.03, -0.67], "N193": [0.02, -0.01, 2.16], "N173": [1.83, -1.06, -0.7], "Ga153": [0.0, 1.84, -2.51], "Ga149": [-1.6, -0.92, -2.51], "Ga213": [-1.56, -0.91, 2.54], "Ga217": [0.0, 1.8, 2.54], "Ga181": [-1.56, 2.73, 0.01], "Ga185": [-3.15, -0.02, 0.01], "Ga221": [1.57, -0.91, 2.58], "Ga157": [1.56, -0.91, -2.6], "Ga190": [1.56, 2.76, 0.02], "Ga191": [-1.61, -2.74, 0.01], "N129": [-0.01, 0.0, -3.21], "Ga186": [3.21, 0.05, 0.05], "Ga183": [1.57, -2.81, 0.05]}}, "change of HSE06's formation energy in a cell of twice the area, eV": 0.03, "higher_forms_without_the_electronic_search": {"r²SCAN": [{"eV_higher": 0.05, "net_spin_moment_mu_B": 1}]}}, {"charge": "−3", "formation_energy_eV": {"HSE06": 15.04, "HISS": 16.6, "r²SCAN": 13.32}, "in_HSE06": {"net_spin_moment_mu_B": 0, "atoms": [{"atom": "N193", "bonds_angstrom": {"Ga221": 1.857, "Ga213": 1.857, "Ga217": 1.857, "Al241": 2.263}, "bond_angles_degrees": [89.6, 89.6, 89.6, 119.9, 120.1, 120.1], "iao_charge": -0.94, "iao_charge_in_the_clean_stack": -0.91}, {"atom": "N165", "bonds_angstrom": {"Ga185": 1.844, "Ga191": 1.846, "Ga149": 1.851}, "bond_angles_degrees": [113.3, 113.4, 116.7], "iao_charge": -0.92, "iao_charge_in_the_clean_stack": -0.91}, {"atom": "N169", "bonds_angstrom": {"Ga181": 1.845, "Ga190": 1.845, "Ga153": 1.852}, "bond_angles_degrees": [113.4, 113.4, 116.6], "iao_charge": -0.92, "iao_charge_in_the_clean_stack": -0.91}, {"atom": "N173", "bonds_angstrom": {"Ga186": 1.844, "Ga183": 1.846, "Ga157": 1.851}, "bond_angles_degrees": [113.3, 113.4, 116.7], "iao_charge": -0.92, "iao_charge_in_the_clean_stack": -0.91}], "distances_across_the_defect_angstrom": {"N165–N173": 3.51, "N165–N169": 3.52, "N169–N173": 3.52, "N193–N173": 3.79, "N193–N165": 3.79, "N193–N169": 3.79}, "new_bonds_angstrom": {"N193–Al241": 2.26}, "largest_move_of_a_host_atom_angstrom": {"within 5 Å": 0.66, "beyond": 0.09}, "localised_orbitals": [{"eV": 0.85, "spin": "both", "filling": 1.0, "share_on_the_near_atoms": 0.64, "largest_shares": {"N193": 0.21, "N173": 0.12, "N165": 0.11, "N169": 0.11}}, {"eV": 1.31, "spin": "both", "filling": 1.0, "share_on_the_near_atoms": 0.68, "largest_shares": {"N193": 0.29, "N173": 0.11, "N165": 0.11, "N169": 0.1}}, {"eV": 1.67, "spin": "both", "filling": 1.0, "share_on_the_near_atoms": 0.8, "largest_shares": {"N169": 0.3, "N165": 0.23, "N173": 0.16}}, {"eV": 1.74, "spin": "both", "filling": 1.0, "share_on_the_near_atoms": 0.78, "largest_shares": {"N173": 0.29, "N165": 0.22, "N169": 0.16}}], "included_correction_for_periodic_images_eV": 0.81, "near_atoms_angstrom": {"N173": [1.76, -1.02, -0.65], "N165": [-1.76, -1.02, -0.65], "N169": [0.0, 2.03, -0.65], "N193": [0.0, 0.0, 2.55], "Ga153": [0.0, 1.82, -2.49], "Ga157": [1.58, -0.92, -2.49], "Ga149": [-1.58, -0.92, -2.49], "Ga186": [3.15, -0.01, 0.01], "Ga185": [-3.15, -0.01, 0.01], "Ga190": [1.57, 2.75, 0.01], "Ga181": [-1.57, 2.75, 0.01], "Ga217": [0.0, 1.86, 2.56], "Ga221": [1.61, -0.93, 2.56], "Ga213": [-1.61, -0.93, 2.56], "Ga191": [-1.59, -2.74, 0.01], "Ga183": [1.59, -2.74, 0.01], "N129": [0.0, 0.0, -3.2], "Al241": [0.0, 0.0, 4.81]}}, "change of HSE06's formation energy in a cell of twice the area, eV": 0.08, "higher_forms_without_the_electronic_search": {"r²SCAN": [{"eV_higher": 0.04, "net_spin_moment_mu_B": 0}]}}], "agreement_of_the_functionals": {"formation_energies_of_one_sign": "8 of 8"}, "run_times": ["r²SCAN relaxation in our DFT code, 35 runs (319 to 320 atoms): 90 to 1,283 s each on 16 vCPUs (AMD EPYC, AMD EPYC 9755, Intel Xeon, Intel Xeon 6975P-C).", "search of the defect's forms with the learned potential PET-MAD, 2 runs (319 atoms): 405 to 495 s each on 16 vCPUs (AMD EPYC).", "r²SCAN single point with a search for lower states in our DFT code, 10 runs (319 to 320 atoms): 120 to 654 s each on 32 vCPUs (AMD EPYC, Intel Xeon).", "r²SCAN rough single points on the proposed forms in our DFT code, 4 runs (319 atoms): 255 to 276 s each on 16 vCPUs (AMD EPYC, Intel Xeon).", "r²SCAN relaxation in our DFT code, 28 runs (319 atoms): 159 to 2,386 s each on 32 vCPUs (AMD EPYC, AMD EPYC 9755, Intel Xeon).", "relaxations with a learned potential, and not DFT, 16 runs (319 atoms): 8 to 22 s each on one shared H100.", "HSE06 relaxation in our DFT code, 13 runs (319 to 320 atoms): 226 to 2,218 s each on 32 vCPUs (AMD EPYC, Intel Xeon).", "HSE06 single point with a search for lower states in our DFT code (320 atoms): 52 s on one H200.", "HSE06 single point with a search for lower states in our DFT code, 20 runs (319 atoms): 54 to 361 s each on one H100.", "HISS single point with a search for lower states in our DFT code, 8 runs (319 atoms): 67 to 222 s each on one H100.", "HISS single point with a search for lower states in our DFT code (320 atoms): 78 s on one H200.", "TASK single point with a search for lower states in our DFT code, 9 runs (319 to 320 atoms): 158 to 1,276 s each on 32 vCPUs (AMD EPYC, Intel Xeon).", "HSE06 relaxation in our DFT code (640 atoms): 900 s on 60 vCPUs (AMD EPYC).", "HSE06 relaxation in our DFT code, 8 runs (639 atoms): 64 to 167 s each on one H100."]}